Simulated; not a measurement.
{"formula": "Ba2TbNbO6", "space_group": "I4/m", "property": "surface energy and band edges", "of": {"face": "(0 0 1)", "terminations": ["O, with 2 Ba at 0.13 Å beneath it as cut", "TbNbO4, with O at 2.00 Å beneath it as cut"]}, "method": {"name": "r²SCAN on a slab, with HSE06 for the band edges that are marked so", "program": "our DFT code", "known_error": "In our tests on ten faces, ionisation energies were on average 0.4 eV off in HSE06 and 0.8 in r²SCAN, and up to 1.1 and 1.7 too low (MgO), and seven faces' affinities 0.3 and 0.4 eV off on average, and up to 0.9 and 1.2; the surface energy is untested."}, "notes": ["The band edges are the crystal's own, and leave out the face's states in the gap, which either side may hold.", "The cut breaks 22.4 Ba–O (2.82 to 3.19 Å), 2.8 Nb–O (2.00 Å) and 2.8 Tb–O (2.26 Å) bonds per nm², for the two new faces together.", "The slab's two sides differ, so its energy and stress are their means, and any pair of numbers is in the order of the terminations.", "The band edges leave out the 4f levels of Tb, which may really lie in the gap and set the ionisation energy or the affinity.", "The slab is bare and stoichiometric. A learned potential (PET-OMat) chose its cut and starting positions, from which r²SCAN relaxed it, with its middle held. A reconstruction may have been missed.", "The remaining notes are on the crystal's structure and ground state.", "Tb is calculated as trivalent, with its 4f electrons held in the core, so their moment and levels are left out. Its PAW file is pslibrary's, regenerated with an added f projector that was set by agreement with VASP.", "Tb's filled 4f level can really lie above the anions' bands, and narrow the gap greatly.", "The gap in r²SCAN is usually too narrow, unless a real 4f level lies inside it."], "structure": {"cell": {"a": 5.975, "c": 8.518}, "sites": [["Ba", "4d", 0, 0.5, 0.25], ["Tb", "2a", 0, 0, 0], ["Nb", "2b", 0, 0, 0.5], ["O", "4e", 0, 0, 0.2651], ["O", "8h", 0.2343, 0.2967, 0]], "relaxed_in": "r²SCAN", "starting_structure": "a measured one from the Crystallography Open Database", "slab": {"atoms": 50, "thickness_A": 21.3, "surface_cell": {"a": 5.98, "b": 5.98, "gamma": 90.0}}}, "values": {"mean_surface_energy_J_per_m2": 1.07, "ionisation_energy_eV": [4.19, 5.57], "electron_affinity_eV": [0.59, 1.97], "ionisation_energy_hse06_eV": [4.83, 6.19], "electron_affinity_hse06_eV": [0.23, 1.59], "filled_surface_states_above_valence_top_eV": 0.74, "mean_tensile_surface_stress_averaged_over_directions_N_per_m": 1.5, "outer_atoms_move_out_from_slab_middle_A": [{"O": -0.03}, {"Tb": 0.0, "Nb": -0.23, "O": -0.1}]}, "ground_state": {"method": "r²SCAN", "program": "our DFT code", "energy_above_hull_meV_per_atom": 0, "magnetic_order_without_4f_moments": "none"}, "run_times": {"this_property": ["The learned potential PET-OMat, first guess at the structure, which DFT may not use (10 atoms): 8 s on 4 vCPUs (AMD EPYC).", "The learned potential PET-OMat, screening and relaxations of candidate slabs, 3 runs (at most 128 atoms): from 56 s (1 face) to 9.0 min (12 faces) on 16 vCPUs (Intel Xeon), summing to 11 min.", "Our DFT code, r²SCAN single point, 6 runs (cell with vacuum): from 13 s (40 atoms, 12 k-points) to 24 s (60 atoms, 12 k-points) on 16 vCPUs (Intel Xeon), summing to 1.8 min.", "Our DFT code, r²SCAN single point, 8 runs: from 10 s (10 atoms, 96 k-points) to 46 s (40 atoms, 6 k-points, cell with vacuum) on 4 vCPUs (Intel Xeon), summing to 3.8 min.", "Our DFT code, r²SCAN relaxation in a fixed cell, 6 runs (cell with vacuum): from 11 s (30 atoms, 9 k-points, 6 steps) to 44 s (50 atoms, 9 k-points, 8 steps) on 16 vCPUs, summing to 2.5 min.", "Our DFT code, r²SCAN single point with band energies, 3 runs (cell with vacuum): from 18 s (50 atoms, 16 k-points, bands at 20 k-points) to 53 s (60 atoms, 12 k-points, bands at 22 k-points) on 16 vCPUs, summing to 99 s.", "Our DFT code, r²SCAN single point with band energies (10 atoms, 4×4×4 k-mesh, bands at 1 k-point): 7 s on 4 vCPUs (Intel Xeon).", "Our DFT code, HSE06 single point with band energies (10 atoms, 4×4×4 k-mesh, bands at 2 k-points): 29 s on 16 vCPUs (AMD EPYC).", "Our DFT code, HSE06 single point, 3 runs (cell with vacuum): from 1.7 min to 4.9 min (both of those: 30 atoms, 9 k-points) on 16 vCPUs, summing to 11 min.", "Together these used 7.9 vCPU-hours.", "These runs were for 3 cuts of its faces together."]}}